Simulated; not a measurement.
{"compound": "W(C16H20)(Me)2", "formula": "C18H26W", "g_per_mol": 426.2, "ligands_with_charges_guessed_from_their_bond_lengths": {"C16H20": "CC(C)(c1ccc[cH-]1)C(C)(C)c1ccc[cH-]1, bound by 10 C", "Me": "[CH3-], bound by 1 C"}, "crystal": "The start is a measured structure (at 125 K, Conway et al., 1998, doi:10.1039/a803076f; COD 7028095). As it's used here, it's in P2_1/c and is made of molecules, with 4 C18H26W in a primitive cell.", "method": "Plane-wave PAW DFT in VASP 6.6.1, at 520 eV, without spin–orbit coupling. rev-vdW-DF2 relaxed the crystal, with its cell and in its starting symmetry unless a mode at Γ proved clearly unstable, and the free molecule. r²SCAN-D4, r²SCAN+rVV10 and, in all but the dearest crystals, PBE0-D4 are single points on those structures. The compound is taken to stay this crystal and to evaporate whole: melting, other crystal forms, the loss of a ligand and decomposition weren't calculated, so a value doesn't show that it can be sublimed. Each molecule is in a cube that keeps it over 9 Å from its images, with a dipole correction. The crystal's k-mesh is 2×2×2 for its energies, in a primitive cell of 9.3×12.6×13.1 Å, and repeats over at least 10.5 Å for its relaxation. PBE0's exact exchange is cut off at 7 Å in both phases. No larger or smaller molecule was tried in the vapour. Its vibrations weren't calculated, so it has no vapour pressure, and the crystal's stability is untested.", "known_errors": ["In a check against measurements, rev-vdW-DF2 met our marks for enthalpies and temperatures, but missed our mark for changes between like compounds. They're mostly halides, carbonyls, cyclopentadienyls and β-diketonates, with no amide or alkoxide. Some vibrations, single points and gases' shapes were redone after its first scores.", "On 69 measured crystals the enthalpy's mean error was 13% in rev-vdW-DF2, 13% in r²SCAN-D4, 19% in r²SCAN+rVV10 and 11% in PBE0-D4, with biases of +8%, +3%, +17% and +3%. Part of that is the measurements', as two of one compound differ by 13% on average, in the 39 that have several. In rev-vdW-DF2 the change between 92 like pairs was off by 14 kJ/mol (81% of its mean size), with the right sign in 40 of the 53 changes of 10 kJ/mol or more.", "On 29, the kelvins at which a measured pressure is reached were off by 8%, 12%, 8% and 12%, in that order of methods, and the pressures by a mean 1.0, 1.6, 1.0 and 1.7 powers of ten. For the 16 metal-organics, hypothetical packings included, log10 of the calculated pressure over the measured one averaged +1.2, +1.9, +0.1 and +2.4, and 9 M(acac)3's entropies of sublimation were 12 to 20% too high, which r²SCAN+rVV10's high enthalpies offset.", "Hypothetical packings were off by 24% in 25 enthalpies and 15% in 6 temperatures, in rev-vdW-DF2. The worst temperature, ZrBr4's, was off by -44%.", "A second DFT program, our DFT code, repeated 44 early crystals' static energies on the same structures. It differed by a mean 1.5% in r²SCAN+rVV10, but was always lower in rev-vdW-DF2: by 4 to 7% for compounds with carbon, and by up to 18% for halides.", "In small crystals, 680 eV (six tested) or finer grids (five) moved the static energies by 0.6% at most. Another 3 Å on the least vacuum and the mesh's least repeat (eleven) moved them by up to 0.3%, or 2% in SbI3. A larger cell for the vibrations moved six crystals' entropies by up to 1.6%, and their lowest optical modes by up to 7%, but in 39 whose first cell had forces of over 0.04 eV/Å it moved the entropy by up to 6%, and in 17 of those a low mode by 10 to 58%. ", "For a random 30 early molecules of over 35 atoms, a longer search of the gas's shapes, from another seed, gained at most 0.6 kJ/mol (0.3% of the static energy). "], "spin": {"net_unpaired_electrons": "0", "about": "No other spin of the crystal's own molecule was calculated."}, "sublimation": [{"change": "W(C16H20)(Me)2, crystal → W(C16H20)(Me)2, gas", "static_energy_kJ_per_mol": {"rev-vdW-DF2": 119.2, "r²SCAN-D4": 105.3, "r²SCAN+rVV10": 123.6, "PBE0-D4": 103.0, "range": "20.6 kJ/mol, 18% of their mean size"}, "enthalpy_at_298_K_kJ_per_mol_guessed_as_2RT_less": {"rev-vdW-DF2": 114.2, "r²SCAN-D4": 100.3, "r²SCAN+rVV10": 118.7, "PBE0-D4": 98.0, "range": "20.7 kJ/mol, 19% of their mean size"}}], "parts_of_the_first_static_energy_kJ_per_mol": {"parting_the_rigid_molecules_in_rev-vdW-DF2": 121.4, "their_relaxing_in_the_gas_in_rev-vdW-DF2": -2.2, "the_D4_term_of_r²SCAN-D4": 72.2, "the_D4_term_of_PBE0-D4": 114.7}, "in_rev-vdW-DF2": {"mean_bonds_Å": {"measured": {"W–C": 2.293}, "relaxed_crystal": {"W–C": 2.297}, "gas": {"W–C": 2.295}}, "crystal": {"density_g_per_cm3": 1.905, "short_contacts_between_molecules_Å": {"H···H": 2.04, "C···H": 2.67, "C···C": 3.33}, "space_group": "P2_1/c", "hall_symbol": "-P 2ybc", "cell_Å_and_degrees": [9.29, 13.089, 12.646, 90.0, 104.89, 90.0], "fractional_sites": "W 0.6154 0.7611 0.5814; C 0.0406 0.6684 0.6086; C 0.0704 0.6806 0.8074; C 0.8266 0.5454 0.8035; C 0.9108 0.4784 0.6474; C 0.9533 0.6712 0.6969; C 0.8489 0.5743 0.6907; C 0.4061 0.8278 0.6098; C 0.5143 0.8398 0.4222; C 0.7000 0.8967 0.7089; C 0.7404 0.9185 0.6107; C 0.4443 0.6250 0.5426; C 0.5116 0.6302 0.4545; C 0.7664 0.8027 0.7521; C 0.8359 0.8385 0.5905; C 0.5571 0.6073 0.6417; C 0.6683 0.6167 0.4955; C 0.8531 0.7655 0.6795; C 0.6984 0.6010 0.6129; H 0.1202 0.6043 0.6239; H 0.1058 0.7392 0.6119; H 0.9687 0.6604 0.5250; H 0.1394 0.6110 0.8248; H 0.1452 0.7453 0.8044; H 0.0204 0.6939 0.8762; H 0.9325 0.5198 0.8586; H 0.7824 0.6084 0.8435; H 0.7476 0.4813 0.7948; H 0.9189 0.4876 0.5627; H 0.8362 0.4132 0.6489; H 0.0217 0.4583 0.6994; H 0.3076 0.8066 0.5440; H 0.4106 0.9119 0.6093; H 0.3861 0.8029 0.6885; H 0.5262 0.9234 0.4301; H 0.5659 0.8151 0.3572; H 0.3939 0.8243 0.3935; H 0.6248 0.9422 0.7432; H 0.7033 0.9845 0.5586; H 0.3264 0.6352 0.5367; H 0.4543 0.6454 0.3695; H 0.7564 0.7674 0.8278; H 0.8958 0.8392 0.5271; H 0.5376 0.5948 0.7218; H 0.7478 0.6110 0.4460"}, "gas": {"W(C16H20)(Me)2": {"search": "The learned potential OrbMol-v2 relaxed 16 shaken starts, with any groups turned, and no other isomer tried. DFT relaxed the shape that it has in the crystal's start, and the potential's lowest. They ended within 0.3 kJ/mol.", "ligand_atoms_at_bonding_distance": "W has 12 C", "dipole_D": 2.9, "structure_Å": "W 0.377 0.484 -0.535; C -1.237 -3.102 0.530; C -0.076 -2.735 2.674; C -1.324 -0.186 3.106; C -3.090 -1.331 1.821; C -0.604 -2.015 1.418; C -1.628 -0.851 1.750; C 1.646 2.331 -0.636; C 0.730 0.720 -2.738; C 2.526 -0.218 0.216; C 2.186 -0.959 -0.939; C -1.205 2.218 -0.454; C -1.695 1.286 -1.397; C 1.546 -0.445 1.219; C 0.978 -1.687 -0.685; C -1.071 1.568 0.817; C -1.871 0.029 -0.759; C 0.573 -1.380 0.677; C -1.499 0.190 0.638; H -2.038 -3.625 1.070; H -0.475 -3.850 0.262; H -1.658 -2.705 -0.404; H -0.904 -3.174 3.254; H 0.595 -3.555 2.373; H 0.493 -2.067 3.335; H -1.484 -0.896 3.929; H -0.296 0.196 3.179; H -2.008 0.662 3.264; H -3.450 -1.730 0.863; H -3.742 -0.486 2.094; H -3.212 -2.112 2.590; H 1.186 3.095 -1.280; H 2.626 2.117 -1.089; H 1.816 2.775 0.360; H 1.805 0.746 -2.968; H 0.272 -0.095 -3.324; H 0.328 1.677 -3.105; H 3.366 0.464 0.307; H 2.729 -0.951 -1.878; H -0.940 3.249 -0.664; H -1.854 1.478 -2.453; H 1.580 -0.037 2.225; H 0.526 -2.411 -1.356; H -0.803 2.056 1.748; H -2.277 -0.859 -1.234"}}}, "run_times": ["r²SCAN single point on a molecule, to choose its spin, in VASP (45 atoms): 59 s on 16 vCPUs (AMD EPYC).", "rev-vdW-DF2 relaxation of a crystal and its cell in VASP (180 atoms): 2,187 s on 16 vCPUs (AMD EPYC).", "single points on a crystal, up to r²SCAN+rVV10, in VASP (180 atoms): 776 s on 16 vCPUs (AMD EPYC).", "single points on a crystal, up to PBE0, in VASP (180 atoms): 5,398 s on 32 vCPUs (Intel Xeon).", "rev-vdW-DF2 single point on a molecule in its crystal's shape, in VASP (45 atoms): 132 s on 16 vCPUs (AMD EPYC).", "a search of a molecule's shapes, with the learned potential OrbMol-v2 (45 atoms): 100 s on 8 vCPUs (Intel Xeon).", "rev-vdW-DF2 relaxation of a molecule in VASP, 2 runs (45 atoms): 1,128 to 2,059 s each on 16 vCPUs (AMD EPYC).", "single points on a molecule, up to r²SCAN+rVV10, in VASP (45 atoms): 382 s on 16 vCPUs (AMD EPYC).", "single points on a molecule, up to PBE0, in VASP (45 atoms): 222 s on 16 vCPUs (AMD EPYC)."]}